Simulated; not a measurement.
{"formula": "MnNiSb", "space_group": "F-43m", "property": "relaxed structure and ground state", "method": {"name": "RPBE", "program": "dft", "in_general": "The crystal is relaxed with density functional theory in a plane-wave PAW code, using RPBE, a GGA functional, with spin. DFT starts from a learned potential's guess (PET-MAD or PET-OMat) where that lies near the starting structure, and from the starting structure too where the guess goes far. A few collinear magnetic orders are tried wherever a moment survives, and the relaxation keeps the starting symmetry unless such an order lowers it. All this is at 0 K, for perfectly ordered crystals, without zero-point energy, spin–orbit coupling, a Hubbard U or long-range dispersion forces."}, "values": {"volume_Å3_per_atom": 17.73, "density_g_per_cm3": 7.35, "formation_energy_eV_per_atom": -0.231, "band_gap_eV": 0.0, "magnetic_order": "ferromagnetic", "net_spin_moment_μB_per_formula_unit": 4.0, "largest_atomic_spin_moment_μB": 3.7}, "structure": {"cell": {"a": 5.97}, "sites": [["Mn", "4a", 0, 0, 0], ["Ni", "4c", 0.25, 0.25, 0.25], ["Sb", "4b", 0.5, 0.5, 0.5]], "relaxed_in": "RPBE", "starting_structure": "a measured one from the Crystallography Open Database", "before_relaxation": {"space_group": "F-43m", "cell": {"a": 5.927}, "sites": [["Mn", "4a", 0, 0, 0], ["Ni", "4c", 0.25, 0.25, 0.25], ["Sb", "4b", 0.5, 0.5, 0.5]]}}, "measured": ["Measured at an unlisted temperature: a = 5.927 Å (Otto et al., Journal of Physics: Condensed Matter 1, 2341, 1989; COD 1538915). The relaxed volume is 2.2% larger."], "notes_on_the_results": {"notes": ["Relaxed MnNiSb: space group F-43m, 3 atoms in the primitive cell, 17.73 Å³ per atom, 7.35 g/cm³", "Neighbours: Mn has 4 Ni at 2.59 Å and 6 Sb at 2.98 Å. Ni has 4 Mn at 2.59 Å and 4 Sb at 2.59 Å. Sb has 4 Ni at 2.59 Å and 6 Mn at 2.98 Å.", "Formation energy: −0.231 eV per atom, from α-Mn (space group I-43m, taken as ferrimagnetic, unlike the real metal), ferromagnetic fcc Ni (space group Fm-3m) and rhombohedral Sb (space group R-3m).", "Magnetism: ferromagnetic, with a net moment of 4.00 μB per formula unit (μ₀M = 0.877 T). The moments within atomic spheres, whose radii are about 0.4 of each atom's shortest bond and so grow with it, are Mn 3.70, Ni 0.23, Sb −0.05 μB.", "This is the lowest state found from five collinear starts. On the structure relaxed from parallel spins, rougher runs with fewer k-points give the states these energies in meV per Mn, by the share of Mn–Mn pairs that are opposed: parallel, 0; 1/4 at 4.22 Å and half at 5.97 Å, +84; 2/3 at 4.22 Å and none at 5.97 Å, +161; 2/3 at 4.22 Å and 1/3 at 5.97 Å, +185. With each relaxed and with the full k-points, the best other state of short period lies 160 meV per Mn higher. An order that turns over less often, as with two layers up and two down, or unevenly, as with one spin in four, lies closer to parallel spins, at +84 meV per Mn in the rougher runs, but isn't counted as the best other state. The list leaves out further states, from +198 up.", "Band gap (RPBE): none, so it is a metal. The density of states at the Fermi level, averaged over about 0.1 eV, is 0.27 per eV per atom. Its spin polarisation is 90%, in favour of the majority spin. It is on the verge of being a half-metal, and isn't counted as one: the minority spin has a gap of 0.48 eV, with the Fermi level within 0.05 eV of its lower edge."]}, "run_times": {"this_calculation": ["RPBE single point, 9 runs (spin-polarised): from 2 s (3 atoms, 6×6×6 k-mesh) to 31 s (12 atoms, 256 k-points, light settings) on 4 vCPUs (AMD EPYC), summing to 1.9 min.", "RPBE relaxation, 3 runs (spin-polarised): from 9 s (3 atoms, 9×9×9 k-mesh, 3 steps) to 53 s (6 atoms, 392 k-points, 4 steps) on 4 vCPUs (AMD EPYC), summing to 97 s.", "RPBE single point with band energies, 3 runs (3 atoms, 16×16×16 k-mesh, spin-polarised): from 14 s (bands at 22 k-points) to 21 s (bands at 145 k-points) on 4 vCPUs (AMD EPYC), summing to 49 s.", "Together these used 17 vCPU-minutes."]}}